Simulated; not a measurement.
{"formula": "In6Br5Cl", "space_group": "Immm", "property": "refractive index and optical absorption", "method": {"name": "r²SCAN+rVV10 by independent particles, moved to HSE06's gap, without excitons, local fields, phonons or spin–orbit coupling", "program": "dft", "known_error": "In our tests on 54 crystals with direct gaps over 1.2 eV, it missed the refractive index measured below the gap by 3% on average, while Abbe numbers were about a quarter too high, and absorption near the edge was often only half the measured."}, "notes": ["The onsets share the error of HSE06's gap. In our tests on 31 oxides and halides of Zn, Cd, Ga, In, Ge, Sn or Sb, HSE06's gap was nearly always narrower than the measured one, by 0.55 eV on average.", "Coordinates of k are in the reciprocal axes of the conventional cell.", "The remaining notes are on the crystal's structure and ground state.", "The gap of a halide in r²SCAN+rVV10 is typically 25 to 35% too narrow, by our tests."], "caution": "Some of these results are doubtful; see the notes after them.", "structure": {"cell": {"a": 5.52, "b": 7.796, "c": 16.534}, "sites": [["In", "4g", 0, 0.2571, 0], ["In", "8l", 0, 0.246, 0.3363], ["Br", "2b", 0, 0.5, 0.5], ["Br", "4i", 0, 0, 0.1652], ["Br", "4j", 0.5, 0, 0.3317], ["Cl", "2c", 0.5, 0.5, 0]], "relaxed_in": "r²SCAN+rVV10", "starting_structure": "a calculated one from the Alexandria database"}, "values": {"refractive_index_at_long_wavelengths": 2.68, "electronic_permittivity": 7.18, "refractive_index_at_589_nm": 2.9, "refractive_index_at_589_nm_by_polarisation": {"along a": 2.9, "along b": 2.9, "along c": 2.91}, "birefringence_at_long_wavelengths": 0.004, "birefringence_at_589_nm": 0.006, "abbe_number": null, "onset_of_direct_absorption_at_1_per_μm_eV": 1.44, "onset_above_band_gap_eV": 0.02, "onset_of_direct_absorption_at_10_per_μm_eV": 2.9, "direct_absorption_at_589_nm_per_μm": 5.7, "efficiency_of_an_ideal_solar_cell_0.5_μm_thick_by_direct_absorption_percent": 31.9}, "ground_state": {"method": "r²SCAN+rVV10", "program": "dft", "energy_above_hull_meV_per_atom": 52, "magnetic_order": "none"}, "notes_on_the_results": {"notes": ["Every transition is moved up by 0.26 eV, which makes the least direct gap 1.43 eV, as in HSE06. That is also its band gap.", "The transition across r²SCAN+rVV10's least direct gap, at the zone-boundary point k = (0, 0, 1), is allowed: its Kane energy 2|p|²/m is 3.22 eV, as a mean over polarisations (0.00 along a, 9.7 along b and 0.00 along c).", "Up to 8 eV, the mean ε₂, smoothed by 0.1 eV, has a peak of 14 at 4.4 eV.", "Light of 589 nm lies above the direct gap, so the index there is the real part of a complex one, which we haven't tested and which can change fast with the wavelength. The mean index rises by 0.0791 from 656 to 486 nm, for an Abbe number of 24.1, which doesn't count, since the crystal absorbs at or near those wavelengths.", "Sunlight (AM1.5G) offers 31.8 mA/cm² above the band gap of 1.43 eV, of which a film 500 nm thick on a mirror, with no reflection at its front, absorbs 30.7. With only the radiative loss of a perfect absorber with that gap, a film's efficiency would be 31.9%.", "Spin–orbit coupling, which is left out, narrows the band gap by 0.10 eV, and may move the onsets by as much.", "The remaining notes are on the crystal's structure and ground state.", "The crystal's relaxation began in space group C2/m with 12 atoms in the primitive cell, and ended within 0.03 Å of the higher symmetry of space group Immm."]}, "run_times": {"this_property": ["HSE06 single point with band energies (12 atoms, 54 k-points, bands at 2 k-points): 68 s on 32 vCPUs (Intel Xeon).", "r²SCAN+rVV10 single point with independent-particle optics (12 atoms, 54 k-points, 123 bands, k·p interpolation between the k-points): 3.3 min on 4 vCPUs (Intel Xeon).", "r²SCAN+rVV10 single point with independent-particle optics (12 atoms, 54 k-points, 1 k-point for the optics, 20 empty bands): 44 s on 4 vCPUs (Intel Xeon).", "Together these used 53 vCPU-minutes."]}}